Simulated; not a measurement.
{"formula": "Y2SnBi", "space_group": "Cmcm", "property": "orbital make-up of the electronic states", "method": {"name": "r²SCAN+rVV10, with Löwdin's projections of the states", "program": "our DFT code", "known_error": "In our tests on 61 crystals, our DFT code and VASP agreed within 0.05 eV on a centre and 1 point on a share nine times in ten, but another choice of orbitals often changes a share by 10 to 60% of itself, and typically moves a centre by 0.1 eV, or by 0.3 for an early metal's d and 0.7 for a metal's p."}, "notes": ["Our DFT code projects the states on free atoms' orbitals, made orthogonal by Löwdin's method, and our own script averages over energy, so counts and shares are approximate.", "A shell's centre is the mean energy of the middle 80% of its filled states, over all its element's atoms, and its marks are the means around their 10% and 90% points. Its count includes its share of the bonds, so a formally empty shell has one too.", "Energies are from the Fermi level, and states are counted down to −17 eV. A shell may have gaps between its marks, so its centre is a mean and needn't be a level. Weight in a distant band can pull a mark far out, and the centre too.", "Densities of states are of both spins, and are converged to about 5%, except beside narrow peaks and in dips. Those at the Fermi level are averaged over about 0.1 eV, so beside a steep edge they take in its tail.", "The rest of the states lies in shells that aren't named, such as most elements' outer s, or in no orbital, as between the atoms. Most metals' empty p shells aren't projected on, so their neighbours' counts and shares take in part of that weight.", "The d shell of Y is wide enough to take in part of the neighbours' states, so its weight in the filled states and at the Fermi level can be too high.", "These states are calculated without spin–orbit coupling, which would split Bi 6p and Sn 5p."], "values": {"filled_shells": {"Y 4d": {"electrons_per_atom": 2.0, "centre_eV": null, "lower_mark_eV": null, "upper_mark_eV": -0.3}, "Sn 5s": {"electrons_per_atom": 1.4, "centre_eV": -7.55, "lower_mark_eV": -9.1, "upper_mark_eV": -4.9}, "Sn 5p": {"electrons_per_atom": 3.0, "centre_eV": -2.36, "lower_mark_eV": -4.9, "upper_mark_eV": -0.8}, "Bi 6s": {"electrons_per_atom": 1.6, "centre_eV": -10.87, "lower_mark_eV": -11.3, "upper_mark_eV": -10.3}, "Bi 6p": {"electrons_per_atom": 3.8, "centre_eV": -2.34, "lower_mark_eV": -3.7, "upper_mark_eV": -1.3}}, "states_at_the_fermi_level_per_eV_per_atom": 0.35, "mean_states_per_eV_per_atom_in_ranges_from_the_fermi_level": {"−1.5 to 0 eV": 0.43, "−0.3 to 0 eV": 0.42, "0 to 0.3 eV": 0.28, "0 to 1.5 eV": 0.44}, "shares_at_the_fermi_level_percent": {"Y 4d": 67, "Sn 5p": 24, "Bi 6p": 6, "the rest": 3}, "states_at_the_fermi_level_per_eV_per_atom_of_its_element": {"Y 4d": 0.47, "Sn 5s": 0.004, "Sn 5p": 0.33, "Bi 6s": 0.001, "Bi 6p": 0.086}}, "structure": {"cell": {"a": 4.489, "b": 23.953, "c": 4.349}, "sites": [["Y", "4c", 0, 0.0613, 0.25], ["Y", "4c", 0, 0.319, 0.25], ["Sn", "4c", 0, 0.4537, 0.25], ["Bi", "4c", 0, 0.1885, 0.25]], "relaxed_in": "r²SCAN+rVV10", "starting_structure": "a calculated one from the Alexandria database"}, "ground_state": {"method": "r²SCAN+rVV10", "program": "our DFT code", "energy_above_hull_meV_per_atom": 23, "magnetic_order": "none"}, "notes_on_the_results": {"notes": ["Part of Y 4d lies far down, among the s bands, which pull its lower mark down to −6.9 eV, and can pull its centre too, which comes out at −2.11 eV, so neither is given as a value.", "Within 1.5 eV of the Fermi level the density of states, per eV and atom and averaged over about 0.1 eV, is highest (1.06) at the lower end of that range. Within 1.5 eV of the Fermi level it is lowest (0.20) at −0.80 eV."]}, "run_times": {"this_property": ["Our DFT code, r²SCAN+rVV10 single point with density of states (8 atoms, 8×8×8 k-mesh, 15×15×15 k-mesh for the density of states): 49 s on 16 vCPUs (AMD EPYC)."]}}